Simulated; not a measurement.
{"formula": "CdZn3Te4", "space_group": "P-43m", "property": "point defect", "of": {"defect": "interstitial Te"}, "method": {"name": "r²SCAN+rVV10 supercell at one k-point, searched from several starting structures in PBEsol, corrected for its size, and set against HSE06's band edges", "program": "VASP 6.6.1, with our DFT code for the band edges and the permittivity, and pydefect 0.10.1 for the correction", "known_error": "This sort of defect wasn't checked systematically, but donors' levels deeper than 0.1 eV were 0.4 eV from measured ones on average, and anion vacancies' 0.6 eV; formation energies were 0.5 eV off for Schottky and Frenkel pairs, nearly all in halides, and a like calculation of neutral oxygen vacancies was 0.8 eV off."}, "notes": ["Charges from +2 to −2 were calculated, in a supercell of 48 atoms whose images lie 10.7 Å apart. There, at one mean-value k-point, away from Γ, VASP relaxed 17 defect structures with PBEsol, and then, with r²SCAN+rVV10, the best at each charge that the defect held. A relaxation stops, often at its first step in the second functional, once it is predicted to gain under 4 meV more in the first or 8 meV in the second, and that gain is counted. One that runs out of steps may have up to 50 meV left. The size correction (after Kumagai and Oba) uses a static permittivity of 10.5.", "The remaining notes are on the crystal's structure and ground state.", "The gap in r²SCAN+rVV10 is typically 20 to 30% too narrow, by our tests.", "With spin–orbit coupling a gap in r²SCAN+rVV10 is usually too narrow, so it needn't be nearer the real one than the gap without."], "caution": "Some of these results are doubtful; see the notes after them.", "values": {"host_band_gap_eV": 2.04, "stable_charges": [2, 1, 0], "transition_levels": [{"charges": "+2/+1", "above_valence_band_eV": 0.27, "below_conduction_band_eV": 1.77}, {"charges": "+1/0", "above_valence_band_eV": 0.41, "below_conduction_band_eV": 1.63}], "formation_energy_with_fermi_level_at_valence_band_top_eV": {"+2": 1.64, "+1": 1.92, "0": 2.32, "-1": 4.52, "-2": 6.66}, "formation_energy_with_fermi_level_in_mid_gap_eV": 2.32, "growth_for_these_energies": {"favours_the_defect": "most", "chemical_potentials_from_elements_at_0_K_eV": {"Te": 0.0}, "in_equilibrium_with": ["the phases into which the crystal would decompose, in its place", "elemental Te"]}, "opposite_growth": {"chemical_potentials_from_elements_at_0_K_eV": {"Te": -1.03}, "in_equilibrium_with": ["the phases into which the crystal would decompose, in its place", "elemental Cd", "solid ZnTe from the Materials Project"], "adds_to_formation_energy_eV": 1.03}, "unpaired_electrons": {"+2": 0, "+1": 1, "0": 0}, "capture_of_a_carrier": {"charge_before": 1, "captures": "electron", "zero_phonon_line_eV": 1.63, "relaxation_energy_eV": 0.65, "mean_phonon_energy_meV": null, "huang_rhys_factor": null, "classical_barrier_to_nonradiative_capture_eV": null, "emission_peak_if_radiative_eV": 0.98, "emission_width_at_300_K_eV": 0.43}}, "structure": {"cell": {"a": 6.192}, "sites": [["Cd", "1a", 0, 0, 0], ["Zn", "3c", 0, 0.5, 0.5], ["Te", "4e", 0.2598, 0.2598, 0.2598]], "relaxed_in": "r²SCAN+rVV10", "starting_structure": "an ordered model of a disordered alloy, made by putting other elements into a structure from the Materials Project or the Crystallography Open Database and relaxing it with the learned potential PET-OMat"}, "ground_state": {"method": "r²SCAN+rVV10", "program": "our DFT code", "energy_above_hull_meV_per_atom": 11, "magnetic_order": "none"}, "notes_on_the_results": {"notes": ["Aligned by the mean electrostatic potential, HSE06's valence-band top lies 0.25 eV below r²SCAN+rVV10's, and its conduction-band bottom 0.23 eV above r²SCAN+rVV10's, whose gap is 1.57 eV with the supercell's settings. These values leave out spin–orbit coupling, which narrows the ground state's gap by 0.27 eV. Unless it is said below, a deep level stays put while those edges move, so its depth changes by that edge's shift.", "No negative state was found to be stable in the gap (though the crossing (0/−1) lies only 0.16 eV inside the conduction band).", "At a charge of 0, it has 2 Zn at 2.53 to 2.98 Å, 1 Te at 2.75 Å and 1 Cd at 2.99 Å, and one Te atom has moved 1.4 Å away from it. At a charge of +1, with one unpaired electron and 81% of the atoms' spin on three Te, it has 1 Zn at 2.52 Å and 2 Te at 2.83 Å, and one Zn atom has moved 1.0 Å away from it. At a charge of +2, it has 1 Zn at 2.57 Å and 2 Te at 2.77 Å, and one Zn atom has moved 1.4 Å away from it.", "At a charge of −2 it or the atoms near it can rearrange, but the best such structure that was found misses being stable by 0.25 eV where it comes nearest: it has 2 Zn at 2.54 to 2.57 Å and 2 Cd at 2.74 to 3.26 Å, and 2 Te atoms have moved 0.7 to 0.9 Å away from it.", "These energies put the crystal 11 meV per atom above its competing phases of other formulas, which is within the functional's error, so it is taken as level with them, which narrows the chemical potentials' range or fixes them.", "At a charge of +1 the defect can capture an electron from the conduction-band bottom, which frees 1.63 eV. The atoms then rearrange, by 26.6 amu^½ Å in mass-weighted distance, and give 0.65 eV to phonons, so the emission peaks at 0.98 eV. Of that relaxation, 0.06 eV is the correction for the cell's size, mostly for the ions' polarisation beyond it. The motion and its forces are only those within the cell. An atom moves by 1.5 Å or more, so that distance is too long if a like site lies nearer. By the forces that set off that motion, the phonons' mean energy is 10 meV, and so the Huang–Rhys factor is 65. That makes the band 0.19 eV wide at half its height in the cold, and 0.43 eV at 300 K. The two states' parabolas cross 0.37 eV up, which is the classical barrier to capture without light. Any error in HSE06's gap passes into these energies. One pair of parabolas doesn't describe so long a move, so the phonons' energy, the Huang–Rhys factor and the barrier can't be trusted. In our tests in GaN, this method's emission peaks were 0.15 to 0.9 eV too low.", "That near the valence-band top, and at so high a charge, (+2/+1) may not lie in the gap at all, given the error of the correction for the cell's size.", "The charge +1 is stable by only 0.07 eV, which is within this method's error, so it may not be stable at all. Each charge's spin was chosen in PBEsol, at a k-point that splits degenerate levels, so a higher one may be the true one. Only its likeliest places were calculated, so a lower one may have been missed. Only the nearest neighbours are listed, so longer bonds may be left out."]}, "run_times": {"this_property": ["Our DFT code, r²SCAN single point, 2 runs (8 atoms): 6 s (54 k-points) and 10 s (256 k-points) on 4 vCPUs (AMD EPYC).", "Our DFT code, r²SCAN single point with band energies, 3 runs (8 atoms): from 6 s (5×5×5 k-mesh, bands at 4 k-points) to 10 s (54 k-points, bands at 19 k-points) on 4 vCPUs (AMD EPYC), summing to 25 s.", "Our DFT code, HSE06 single point with band energies (8 atoms, 54 k-points, bands at 1 k-point): 18 s on 16 vCPUs (AMD EPYC).", "Our DFT code, r²SCAN DFPT Γ-point phonons, permittivity and Born charges with their ground state (8 atoms, 54 k-points, 6×6×6 k-mesh for the density and further k-points of its own for the field's response): 75 s on 4 vCPUs (AMD EPYC).", "pydefect, finite-size charge corrections, 25 runs: 1 to 3 s each on 4 vCPUs, summing to 56 s.", "Its runs, timed or not, include those on the perfect crystal, and any on an element, but not those behind its hull of competing phases."]}}